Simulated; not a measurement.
{"material": "amorphous SiO₂/largely crystalline HfO₂ with an oxide layer of 75% In and 25% Ge", "family": "dipole layers between amorphous silica and largely crystalline hafnia", "design": {"dopant": "Ge", "codopant": "In", "share": 75}, "added_cations_1e14_per_cm2": {"Ge": 1.81, "In": 5.44}, "method": "Learned potentials made this structure. NEP89 quenched the two films, and PET-MAD relaxed them, and then, with every mass set to 25 u, melted the middle of the stack at 5000 K, held it at 3200 K for 4.5 ps, cooled it to 1400 K in 9 ps and then to 100 K, and relaxed it. r²SCAN at 500 eV (PAW, Γ point, dipole correction) then relaxed it for up to 12 steps, towards 0.12 eV/Å. Atoms tagged 0 stayed where the potentials put them, and those tagged 2 moved as one body. The undoped stacks' and crystalline oxides' values were calculated beforehand in the DFT code, with the same PAW files. A threshold shift is the vacuum step of a blank, which is the same stack with a layer of HfO₂, less this stack's.", "check_against_measurements": "This method missed its check: for six elements, differences between mean shifts were 0.32 V off, where 0.25 was allowed and predicting no change gives 0.44. That supports a large change's direction, and not its size. The other quantities are unchecked. No measured shift was compared for Ge. No measured shift was compared for In.", "limits": "There is no silicon channel, gate metal or fixed charge, and the layer was put at the interface by hand. The potentials have no explicit long-range electrostatics. PET-MAD's energies favour large dipoles more than r²SCAN's do, so it probably exaggerates differences between layers. The slab's free faces can set its gap. The melt's height is fixed by an assumed volume for each oxide, which the added thickness mostly repeats.", "note": "This is one small glass. Its step scatters from glass to glass by 0.6 to 1.2 V, depending on the layer, so only the mean of many is a prediction. A state's shares are as the DFT code divides it among the atoms, and another division would give other shares.", "zero_of_the_shifts": "The blank only adds HfO₂ to HfO₂, which should shift nothing, yet its vacuum step lies 0.26 ± 0.05 V from that of the stack with no layer, for an unknown cause. So the zero of these shifts is unsure by about that much, and those from the blank were mostly more negative than the measured ones. This layer's mean shift is negative from the blank and positive from the stack with no layer, so the calculation doesn't show which way it moves a threshold.", "threshold_shift_of_all_cells_V": {"mean": -0.143, "standard_error": 0.076, "cells": 127, "mean_from_the_stack_with_no_layer": 0.118}, "r2SCAN": {"vacuum_step_hafnia_less_silica_eV": -1.502, "slab_gap_eV": 3.024, "highest_filled_state_shares": {"Si": 0.01, "O": 0.94, "Hf": 0.03, "In": 0.02, "Ge": 0.0}, "lowest_empty_state_shares": {"Si": 0.01, "O": 0.55, "Hf": 0.05, "In": 0.36, "Ge": 0.02}, "threshold_shift_V": 0.029, "largest_force_left_eV_per_angstrom": 0.12, "dopants": {"Ge": {"effective_coordination_number": 3.97, "oxygen_bond_angstrom": 1.748, "share_of_its_oxygens_on_Si": 0.62, "share_of_its_oxygens_on_Hf": 0.12}, "In": {"effective_coordination_number": 4.94, "oxygen_bond_angstrom": 2.141, "share_of_its_oxygens_on_Si": 0.05, "share_of_its_oxygens_on_Hf": 0.82}}, "Si_O_Si_bridges": 43, "oxygens_on_one_Si": 10, "O_O_bonds": 0}, "structure_from_the_learned_potentials": {"cell_angstrom": [10.5, 10.5, 29.0], "elements": "Si Si O O O O O Si O O Si O O O Si O O O Si O O Si Si O O O O Si O O O O Si O Si O Si O Si O O O O O Si O Si Si Si O O Si Si O O O O O O Si O O O O O Si O Si Si O Si O O O O Hf O Hf Hf Hf O O O O O O Hf Hf Hf O O O Hf Hf Hf O O O O O Hf O O O O Hf Hf O O Hf O Hf O O O Hf Hf O O O Hf Hf O O Hf O Hf Hf O Hf O Hf O O O O O O O O O O O O O In In O In O In O O O O O In Ge O O Ge In O O O", "tags": "000111010100000011001001000110110001111011011111100000000101101100010110222122122112112112122112112122221111222212121212121111222122111111112222111111111111111111111", "positions_angstrom": [[7.484, 8.54, 6.254], [7.099, 0.85, 6.243], [1.597, 6.34, 5.912], [4.045, 9.984, 12.339], [5.6, 3.498, 12.149], [4.705, 7.7, 13.564], [4.735, 9.194, 8.921], [3.997, 6.399, 12.873], [6.748, 2.186, 5.376], [10.275, 6.897, 12.186], [2.865, 2.581, 6.379], [6.34, 3.605, 7.487], [8.898, 7.745, 6.301], [1.711, 3.65, 5.942], [1.023, 4.974, 6.553], [5.766, 0.5, 7.142], [7.362, 10.196, 15.199], [1.278, 4.75, 12.69], [5.43, 6.338, 6.018], [4.28, 2.982, 5.739], [6.428, 4.803, 9.861], [6.027, 9.98, 8.393], [9.657, 0.68, 8.073], [10.078, 2.689, 11.54], [5.428, 6.012, 7.633], [2.886, 7.628, 7.869], [1.308, 4.886, 8.155], [2.846, 10.35, 11.3], [1.432, 6.248, 10.362], [9.919, 5.189, 6.362], [6.714, 10.481, 9.748], [2.514, 7.004, 12.525], [6.574, 5.019, 8.27], [10.076, 2.051, 8.867], [5.82, 3.424, 5.946], [1.607, 3.101, 10.111], [3.989, 9.153, 13.745], [2.429, 9.069, 14.218], [1.238, 6.175, 11.968], [6.456, 7.503, 5.588], [3.244, 1.142, 10.386], [9.932, 4.602, 9.79], [7.07, 8.876, 7.802], [3.883, 5.128, 13.845], [5.216, 4.478, 10.913], [4.738, 5.917, 11.501], [8.844, 2.145, 12.396], [1.203, 10.035, 13.789], [8.143, 10.374, 10.49], [3.097, 2.569, 7.978], [2.08, 8.963, 5.783], [1.762, 10.338, 6.613], [2.645, 7.499, 6.264], [8.332, 1.097, 7.263], [2.472, 10.2, 8.057], [7.482, 9.965, 5.442], [10.321, 6.966, 8.312], [2.581, 9.065, 10.31], [4.007, 6.961, 5.575], [0.463, 5.739, 9.213], [0.077, 5.016, 15.109], [2.395, 1.121, 5.858], [9.294, 10.206, 9.328], [4.118, 3.663, 10.07], [0.201, 0.15, 6.942], [9.241, 6.435, 7.191], [7.943, 5.784, 7.882], [0.012, 3.082, 10.044], [3.154, 8.936, 8.791], [8.394, 9.106, 11.498], [3.026, 2.576, 9.609], [5.884, 4.93, 5.29], [5.688, 4.339, 21.694], [5.691, 7.84, 21.687], [8.216, 0.846, 21.888], [0.554, 7.725, 19.56], [8.213, 7.844, 21.885], [4.432, 0.839, 23.271], [5.439, 0.852, 19.515], [9.682, 4.342, 23.283], [2.962, 7.836, 21.878], [1.752, 2.612, 20.138], [1.693, 6.167, 20.122], [0.441, 0.852, 21.689], [9.985, 2.957, 19.082], [6.901, 2.439, 20.001], [4.433, 4.338, 23.276], [5.79, 0.713, 15.895], [2.893, 9.603, 18.149], [5.722, 2.592, 23.651], [6.884, 6.193, 20.003], [0.437, 4.34, 21.7], [9.682, 7.843, 23.272], [2.098, 4.528, 14.577], [8.234, 2.422, 18.325], [3.282, 2.585, 23.705], [6.777, 9.57, 20.018], [4.752, 4.207, 17.522], [0.473, 9.594, 23.634], [2.662, 2.959, 15.505], [1.85, 9.59, 22.166], [0.44, 7.838, 21.689], [2.966, 0.843, 21.88], [3.283, 9.588, 23.692], [9.18, 9.391, 16.724], [8.146, 9.546, 18.47], [5.615, 4.257, 19.374], [5.884, 2.288, 14.757], [8.532, 6.098, 23.704], [9.685, 0.844, 23.274], [5.692, 0.85, 21.692], [1.846, 2.59, 22.179], [4.471, 5.994, 19.48], [5.721, 9.591, 23.638], [2.319, 6.13, 15.864], [7.098, 6.092, 22.176], [9.416, 0.516, 15.42], [8.213, 4.343, 21.897], [6.689, 5.05, 14.591], [3.283, 6.092, 23.702], [0.597, 1.087, 19.554], [7.1, 9.594, 22.175], [9.215, 0.589, 19.102], [9.143, 8.074, 19.316], [5.411, 7.807, 19.467], [1.778, 0.886, 17.979], [4.43, 7.837, 23.266], [1.845, 6.087, 22.179], [8.534, 9.593, 23.703], [0.865, 4.376, 19.523], [0.472, 6.094, 23.65], [7.098, 2.594, 22.181], [4.401, 2.528, 19.412], [6.812, 0.779, 17.873], [4.224, 9.655, 19.677], [10.261, 9.182, 13.785], [7.389, 4.245, 18.206], [1.486, 9.605, 19.914], [8.744, 6.553, 16.336], [8.081, 3.45, 13.077], [8.534, 2.592, 23.71], [5.721, 6.091, 23.643], [0.474, 2.589, 23.653], [2.962, 4.339, 21.894], [0.885, 0.521, 15.012], [3.19, 2.602, 17.465], [3.534, 5.896, 17.527], [1.526, 0.079, 12.269], [7.665, 8.204, 15.661], [1.349, 8.138, 17.751], [0.41, 6.526, 16.562], [8.174, 7.367, 13.782], [8.033, 1.256, 11.318], [9.185, 1.202, 13.61], [8.837, 2.039, 16.476], [4.06, 7.947, 17.828], [8.698, 5.285, 14.453], [9.269, 8.212, 12.701], [4.304, 0.609, 17.434], [4.729, 9.911, 14.941], [6.351, 3.601, 13.714], [8.162, 6.209, 18.365], [2.066, 4.346, 18.011], [6.804, 7.985, 17.788], [10.244, 5.87, 18.536]]}, "structure_after_r2SCAN": {"cell_angstrom": [10.5, 10.5, 29.0], "elements": "Si Si O O O O O Si O O Si O O O Si O O O Si O O Si Si O O O O Si O O O O Si O Si O Si O Si O O O O O Si O Si Si Si O O Si Si O O O O O O Si O O O O O Si O Si Si O Si O O O O Hf O Hf Hf Hf O O O O O O Hf Hf Hf O O O Hf Hf Hf O O O O O Hf O O O O Hf Hf O O Hf O Hf O O O Hf Hf O O O Hf Hf O O Hf O Hf Hf O Hf O Hf O O O O O O O O O O O O O In In O In O In O O O O O In Ge O O Ge In O O O", "tags": "000111010100000011001001000110110001111011011111100000000101101100010110222122122112112112122112112122221111222212121212121111222122111111112222111111111111111111111", "positions_angstrom": [[7.484, 8.54, 6.254], [7.099, 0.85, 6.243], [1.597, 6.34, 5.912], [4.165, 10.104, 12.266], [5.622, 3.636, 12.158], [4.804, 7.833, 13.457], [4.735, 9.194, 8.921], [4.062, 6.531, 12.817], [6.748, 2.186, 5.376], [10.3, 6.869, 12.27], [2.865, 2.581, 6.379], [6.34, 3.605, 7.487], [8.898, 7.745, 6.301], [1.711, 3.65, 5.942], [1.023, 4.974, 6.553], [5.766, 0.5, 7.142], [7.544, 10.44, 15.202], [1.405, 4.771, 12.655], [5.43, 6.338, 6.018], [4.28, 2.982, 5.739], [6.452, 4.832, 9.86], [6.027, 9.98, 8.393], [9.657, 0.68, 8.073], [10.123, 2.696, 11.517], [5.428, 6.012, 7.633], [2.886, 7.628, 7.869], [1.308, 4.886, 8.155], [2.935, 10.415, 11.248], [1.419, 6.306, 10.358], [9.919, 5.189, 6.362], [6.723, 10.486, 9.744], [2.538, 7.077, 12.528], [6.574, 5.019, 8.27], [10.076, 2.051, 8.867], [5.82, 3.424, 5.946], [1.632, 3.109, 10.1], [4.14, 9.299, 13.682], [2.59, 9.214, 14.182], [1.287, 6.205, 11.966], [6.456, 7.503, 5.588], [3.331, 1.183, 10.319], [9.952, 4.61, 9.791], [7.07, 8.876, 7.802], [4.019, 5.29, 13.83], [5.218, 4.561, 10.893], [4.736, 6.022, 11.422], [8.868, 2.193, 12.356], [1.338, 10.135, 13.728], [8.158, 10.405, 10.477], [3.097, 2.569, 7.978], [2.08, 8.963, 5.783], [1.762, 10.338, 6.613], [2.645, 7.499, 6.264], [8.332, 1.097, 7.263], [2.472, 10.2, 8.057], [7.482, 9.965, 5.442], [10.321, 6.966, 8.312], [2.615, 9.097, 10.32], [4.007, 6.961, 5.575], [0.47, 5.748, 9.212], [0.236, 5.308, 15.052], [2.395, 1.121, 5.858], [9.303, 10.204, 9.318], [4.125, 3.731, 10.063], [0.201, 0.15, 6.942], [9.241, 6.435, 7.191], [7.943, 5.784, 7.882], [0.039, 3.088, 10.025], [3.154, 8.936, 8.791], [8.458, 9.15, 11.483], [3.059, 2.622, 9.595], [5.884, 4.93, 5.29], [5.933, 4.665, 21.615], [5.935, 8.166, 21.608], [8.46, 1.172, 21.809], [0.78, 8.045, 19.487], [8.457, 8.17, 21.806], [4.676, 1.166, 23.192], [5.69, 1.148, 19.453], [9.926, 4.668, 23.204], [3.206, 8.162, 21.799], [1.986, 2.933, 20.063], [1.926, 6.492, 20.041], [0.686, 1.178, 21.611], [10.222, 3.26, 19.003], [7.15, 2.741, 19.922], [4.678, 4.664, 23.198], [5.936, 0.907, 15.831], [3.108, 9.903, 18.105], [5.966, 2.918, 23.572], [7.136, 6.502, 19.934], [0.682, 4.666, 21.621], [9.926, 8.169, 23.193], [2.23, 4.721, 14.554], [8.479, 2.714, 18.238], [3.527, 2.912, 23.627], [7.026, 9.892, 19.947], [4.996, 4.52, 17.446], [0.718, 9.92, 23.555], [2.78, 3.168, 15.498], [2.094, 9.916, 22.088], [0.684, 8.164, 21.611], [3.21, 1.169, 21.802], [3.527, 9.914, 23.613], [9.41, 9.612, 16.651], [8.373, 9.85, 18.39], [5.864, 4.563, 19.281], [5.987, 2.502, 14.758], [8.776, 6.424, 23.626], [9.93, 1.17, 23.196], [5.937, 1.176, 21.613], [2.09, 2.916, 22.101], [4.726, 6.299, 19.404], [5.966, 9.917, 23.56], [2.486, 6.373, 15.811], [7.342, 6.418, 22.098], [9.602, 0.758, 15.397], [8.458, 4.669, 21.818], [6.85, 5.224, 14.519], [3.528, 6.419, 23.624], [0.826, 1.415, 19.482], [7.345, 9.92, 22.096], [9.457, 0.885, 19.002], [9.371, 8.386, 19.245], [5.636, 8.115, 19.399], [2.002, 1.186, 17.92], [4.675, 8.163, 23.188], [2.09, 6.413, 22.1], [8.779, 9.919, 23.624], [1.096, 4.696, 19.444], [0.716, 6.42, 23.572], [7.342, 2.92, 22.103], [4.656, 2.825, 19.325], [7.035, 1.069, 17.79], [4.467, 9.954, 19.622], [10.439, 9.235, 13.719], [7.636, 4.538, 18.13], [1.73, 9.913, 19.848], [8.924, 6.807, 16.279], [8.147, 3.517, 13.019], [8.778, 2.918, 23.632], [5.966, 6.417, 23.564], [0.718, 2.916, 23.575], [3.206, 4.665, 21.815], [1.037, 0.667, 14.914], [3.431, 2.895, 17.421], [3.754, 6.2, 17.439], [1.633, 0.178, 12.214], [7.81, 8.444, 15.632], [1.562, 8.464, 17.672], [0.592, 6.888, 16.454], [8.246, 7.557, 13.776], [8.044, 1.294, 11.293], [9.252, 1.249, 13.556], [9.108, 2.341, 16.398], [4.271, 8.245, 17.773], [8.845, 5.5, 14.416], [9.379, 8.301, 12.674], [4.516, 0.864, 17.38], [4.925, 10.064, 14.848], [6.463, 3.773, 13.669], [8.403, 6.501, 18.302], [2.338, 4.642, 17.982], [7.006, 8.292, 17.732], [10.485, 6.189, 18.454]]}, "run_times": ["melt and quench of 2 cells with the learned potential PET-MAD, 64 runs (165 atoms): 2,403 to 6,592 s each on 4 vCPUs (AMD EPYC, Intel Xeon).", "r²SCAN relaxation, 128 runs (165 atoms): 144 to 1,420 s each on 16 vCPUs (AMD EPYC, Intel Xeon).", "HSE06 single point, 4 runs (165 atoms): 436 to 690 s each on 16 vCPUs (AMD EPYC, Intel Xeon)."]}